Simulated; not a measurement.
{"formula": "Ni3Pd3Pt", "space_group": "R-3", "property": "magnetic moments under pressure", "method": {"name": "r²SCAN, from cells of slightly less and more volume with the shape and atoms relaxed, at 0 K", "program": "dft", "known_error": "In our tests of r²SCAN on three strongly magnetic metals, the net moment's fall with pressure was within 12% of the measured one in two of them, but three times too small in YFe₂, and in 29 crystals whose d ln m/d ln V was 1 or more, another meta-GGA found no magnetic order in half, and typically differed by a factor of two in the rest."}, "notes": ["The values leave out spin–orbit coupling.", "The remaining notes are on the crystal's structure and ground state.", "r²SCAN can give a metal moments that are too large, or that the real one lacks, and can choose the wrong order."], "values": {"log_moment_slope_with_log_volume": 0.27, "hydrostatic_bulk_modulus_GPa": 193}, "structure": {"cell": {"a": 7.033, "c": 13.064}, "sites": [["Ni", "18f", 0.0494, 0.23, 0.4191], ["Pd", "18f", 0.0361, 0.2399, 0.915], ["Pt", "6c", 0, 0, 0.2602]], "relaxed_in": "r²SCAN", "starting_structure": "a calculated one from the Alexandria database"}, "ground_state": {"method": "r²SCAN", "program": "dft", "energy_above_hull_meV_per_atom": 36, "magnetic_order": "ferromagnetic"}, "notes_on_the_results": {"notes": ["With 2% less and more volume (steps of 0.02 in ln V), and the shape and atoms relaxed, in the same magnetic order, the pressure changes by +4.08 and −3.66 GPa, which is a bulk modulus of 193 GPa. Each 1% of volume changes a by 0.32% and c by 0.35%.", "The integral of the spin density's size, which is 0.66 μB per atom, changes by −0.55% when squeezed and by +0.51% when stretched, so d ln m/d ln V is 0.27. The net moment changes by −0.017 and +0.017 μB per formula unit."]}, "run_times": {"this_property": ["r²SCAN relaxation in a fixed cell, 5 runs (14 atoms, 576 k-points, spin-polarised): from 46 s (2 steps) to 1.7 min (4 steps) on 16 vCPUs (Intel Xeon), summing to 6.0 min."]}}